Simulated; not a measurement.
{"formula": "Pb2TiO4", "space_group": "Pnma", "property": "elastic stiffness", "method": {"name": "r²SCAN, from the stresses under small strains with the atoms relaxed, at 0 K", "program": "dft", "known_error": "In our tests of r²SCAN on semiconductors and insulators without moments, the bulk modulus was typically 6% from the measured one (167 crystals), and the shear modulus 4%, mostly too high (57)."}, "notes": ["The values leave out spin–orbit coupling.", "The remaining notes are on the crystal's structure and ground state.", "The gap in r²SCAN is typically 20 to 30% too narrow, by our tests.", "With spin–orbit coupling a gap in r²SCAN is usually too narrow, so it needn't be nearer the real one than the gap without."], "caution": "Some of these results are doubtful; see the notes after them.", "values": {"bulk_modulus_GPa": null, "shear_modulus_GPa": null, "young_modulus_GPa": null, "poisson_ratio": null, "elastically_stable": null, "elastic_constants_GPa": null, "density_g_per_cm3": 7.02}, "structure": {"cell": {"a": 11.866, "b": 7.437, "c": 5.643}, "sites": [["Pb", "4a", 0, 0, 0], ["Pb", "4c", 0.2194, 0.25, 0.4924], ["Ti", "4c", 0.4015, 0.25, 0.9314], ["O", "4c", 0.0416, 0.25, 0.708], ["O", "4c", 0.4111, 0.25, 0.2548], ["O", "8d", 0.1672, 0.5589, 0.2909]], "relaxed_in": "r²SCAN", "starting_structure": "a calculated one from the Alexandria database"}, "ground_state": {"method": "r²SCAN", "program": "dft", "energy_above_hull_meV_per_atom": 104, "magnetic_order": "none"}, "notes_on_the_results": {"notes": ["A strain of about 1% moves atoms by up to 0.26 Å, and that cell ends about 3 meV per atom below the relaxed crystal. So the crystal is unstable, or only a small barrier keeps it from a lower structure, and there are no reliable elastic constants. Atoms of the site O3, counting that element's sites in the structure's order, move furthest, one of them roughly along [12−1], under the strain ε₁ = +1%, ε₄ = +1.5% (x along a and y in the plane of a and b).", "A linear fit to the stresses all the same gives, in GPa, C₁₁ = 69.0, C₁₂ = 55.9, C₁₃ = 51.2, C₂₂ = 85.9, C₂₃ = 71.0, C₃₃ = 120, C₄₄ = −16.3, C₅₅ = 32.8, C₆₆ = 21.9 (atoms relaxed under strains of about 1%, x along a and y in the plane of a and b). By those the crystal would be mechanically unstable. These numbers may be far off, and don't count as results.", "That fit includes the lower structure's stress, so its numbers aren't this crystal's.", "The remaining notes are on the crystal's structure and ground state.", "Another structure of this formula, one built by analogy in space group P4_2/mbc, lies 84 meV per atom below the crystal."]}, "run_times": {"this_property": ["r²SCAN relaxation in a fixed cell for the elastic constants, 6 runs (28 atoms, 36 k-points): from 31 s (5 steps) to 49 s (7 steps) on 16 vCPUs (AMD EPYC), summing to 4.0 min."]}}